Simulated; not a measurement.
{"material": "amorphous Be₀.₈Sr₀.₂O₁ on 4H-SiC", "family": "amorphous insulators on GaN and silicon carbide", "design": {"channel": "4H-SiC", "host": "Be", "guest": "Sr", "share": 0.2, "nitrogen": 0}, "what": "one cell of amorphous Be₀.₈Sr₀.₂O₁", "formula": "Be56Sr14O70", "method": "Quenched from the melt with the learned potential PET-MAD, which also gave the vibrations, and relaxed with its cell in r²SCAN (our DFT code). The gap with vibrations is from one snapshot, so its difference from the gap at rest is noisy. A gap is at Γ. It passes over one filled level for every 20 anions, and up to as many empty ones that are spread over fewer than ten atoms. The optical permittivity is from r²SCAN in VASP.", "check_against_measurements": {"summary": "Barriers for holes were compared with 18 photoemission values from three groups, mostly of simple oxides on GaN. A change of insulator within one group's values was 0.63 eV off, against 1.03 eV for predicting no change, but among the metal oxides alone it was hardly better than predicting no change. Barriers for electrons failed the same check (1.6 eV off, no better than no change), and oxynitrides, the interface's own dipole and the other properties are unchecked.", "properties": {"barrier for holes": {"bar": "missed, with an error in a change of 0.63 eV, where 0.5 was allowed and predicting no change gives 1.03", "least_change_taken_as_resolved": "0.65 eV"}}, "failed": {"barrier for electrons": "an error in a change of 1.63 eV, against a bar of 0.50 and 1.60 for predicting no change"}}, "known_limit": "Against 12 measured cases on GaN and SiC, ten of this method's conduction edges were within about 0.8 eV, as often high as low. MgO's was about 3 eV too low, and that of an oxide of Al and Ti 1.5 eV too high. So a change in the barrier for electrons between insulators was no better than predicting none.", "caveats": ["By our own rule, a cell is partly crystallised if its cations' strongest Bragg peak is over half a perfect crystal's. Glassy ones have 0.15 to 0.4 of it, and some lie between.", "The hybrid's gaps of these glasses can miss those of real films by about 2 eV either way. Silica's is 9.9 eV against a measured 8.9 (Afanas'ev and Stesmans, 2000), and MgO's barriers on GaN are 2.3 eV for holes and 0.1 for electrons, against a measured 1.2 and 2.8 (Supardan and colleagues, 2019)."], "quench_ps": 15.0, "partly_crystallised": false, "density_g_cm3": 3.158, "optical_permittivity_zz": 2.793, "gap_ev": {"r2scan": 4.681, "hse06": 5.787, "dielectric_dependent_pbe0": 7.556, "dielectric_dependent_pbe0_with_vibrations": 7.256}, "cations": {"Be": {"anions_around": 3.5, "median_bond_angstrom": 1.6}, "Sr": {"anions_around": 7.357, "median_bond_angstrom": 2.605}}, "largest_force_left_ev_angstrom": 0.057, "structure_from_learned_potential": {"lattice_angstrom": [[11.422, 0.0, 0.0], [0.0, 11.422, 0.0], [0.0, 0.0, 11.422]], "sites_fractional": [["O", 0.5796, 0.8017, 0.1305], ["O", 0.2497, 0.0803, 0.0124], ["O", 0.0752, 0.112, 0.7773], ["Be", 0.3286, 0.1236, 0.1148], ["O", 0.2995, 0.086, 0.2411], ["Sr", 0.4257, 0.7396, 0.7136], ["O", 0.957, 0.3226, 0.0212], ["O", 0.1554, 0.737, 0.307], ["O", 0.7318, 0.89, 0.7451], ["O", 0.6699, 0.4725, 0.809], ["Be", 0.7587, 0.4583, 0.7103], ["O", 0.3991, 0.5786, 0.5727], ["Be", 0.0248, 0.3418, 0.1338], ["Be", 0.5979, 0.0298, 0.3184], ["Be", 0.4922, 0.084, 0.7045], ["Be", 0.9605, 0.7652, 0.7733], ["Sr", 0.6159, 0.6036, 0.067], ["Be", 0.8873, 0.4441, 0.9984], ["Sr", 0.124, 0.2386, 0.9263], ["Be", 0.2418, 0.776, 0.2038], ["Be", 0.7483, 0.2285, 0.4583], ["Be", 0.0992, 0.8547, 0.3786], ["Be", 0.5468, 0.2418, 0.6206], ["O", 0.4217, 0.6253, 0.1948], ["Be", 0.1408, 0.2216, 0.4423], ["Be", 0.186, 0.4696, 0.8425], ["Be", 0.1485, 0.0046, 0.0595], ["O", 0.5508, 0.3331, 0.9598], ["Be", 0.6497, 0.4349, 0.3172], ["O", 0.7296, 0.4962, 0.5876], ["Be", 0.5842, 0.2073, 0.8848], ["Be", 0.4558, 0.4858, 0.486], ["O", 0.9559, 0.7423, 0.9131], ["O", 0.373, 0.463, 0.3736], ["O", 0.5926, 0.3797, 0.1953], ["O", 0.1889, 0.6753, 0.6502], ["Be", 0.2675, 0.3804, 0.0711], ["O", 0.4738, 0.0021, 0.363], ["O", 0.7226, 0.2435, 0.8447], ["Sr", 0.8228, 0.8707, 0.4712], ["O", 0.0899, 0.3919, 0.7609], ["O", 0.6866, 0.1113, 0.4074], ["Be", 0.1061, 0.1219, 0.6497], ["O", 0.2179, 0.9496, 0.3789], ["O", 0.0909, 0.0214, 0.1768], ["O", 0.0981, 0.9108, 0.9706], ["O", 0.6013, 0.1018, 0.9738], ["O", 0.5066, 0.9598, 0.7551], ["O", 0.072, 0.8276, 0.5094], ["O", 0.2171, 0.3005, 0.3732], ["Be", 0.4917, 0.3333, 0.0907], ["Be", 0.3971, 0.5014, 0.241], ["Be", 0.7145, 0.4086, 0.1481], ["Be", 0.1341, 0.3709, 0.28], ["O", 0.4956, 0.1183, 0.5664], ["O", 0.9555, 0.0311, 0.571], ["Be", 0.6352, 0.0853, 0.533], ["Be", 0.677, 0.3744, 0.9114], ["Be", 0.1783, 0.797, 0.9664], ["O", 0.26, 0.3943, 0.9374], ["Be", 0.8474, 0.6433, 0.8552], ["Be", 0.7583, 0.2668, 0.7174], ["Be", 0.9439, 0.214, 0.3182], ["O", 0.9776, 0.9016, 0.3227], ["Sr", 0.3285, 0.6034, 0.9976], ["Be", 0.6285, 0.8326, 0.2536], ["O", 0.9115, 0.5151, 0.8713], ["O", 0.0641, 0.1296, 0.3734], ["O", 0.582, 0.5245, 0.4111], ["Be", 0.6182, 0.9236, 0.6831], ["Be", 0.8918, 0.548, 0.2023], ["O", 0.7325, 0.6873, 0.4725], ["O", 0.708, 0.93, 0.2948], ["O", 0.7001, 0.202, 0.6089], ["Be", 0.2014, 0.6537, 0.7922], ["Be", 0.9713, 0.1314, 0.4859], ["O", 0.2563, 0.7693, 0.8592], ["Be", 0.2585, 0.9549, 0.5106], ["Be", 0.9577, 0.4207, 0.7793], ["O", 0.2846, 0.5389, 0.7692], ["O", 0.6344, 0.6815, 0.693], ["O", 0.3738, 0.8935, 0.5441], ["O", 0.9568, 0.6168, 0.2956], ["O", 0.6984, 0.3475, 0.4118], ["O", 0.5047, 0.6196, 0.8844], ["Be", 0.0555, 0.9386, 0.5938], ["Be", 0.1017, 0.7652, 0.6202], ["O", 0.041, 0.8523, 0.7152], ["Be", 0.7389, 0.7537, 0.7518], ["O", 0.192, 0.7447, 0.0864], ["O", 0.5203, 0.3674, 0.5642], ["Be", 0.0041, 0.5973, 0.9506], ["Be", 0.1741, 0.0532, 0.2878], ["O", 0.7246, 0.6885, 0.8924], ["O", 0.159, 0.3502, 0.141], ["Be", 0.482, 0.9699, 0.5009], ["Be", 0.7523, 0.066, 0.2781], ["Sr", 0.3452, 0.7121, 0.4191], ["Sr", 0.4523, 0.4186, 0.7828], ["Be", 0.705, 0.6294, 0.5881], ["O", 0.1057, 0.2361, 0.573], ["O", 0.1468, 0.4986, 0.3409], ["Be", 0.4701, 0.7537, 0.2138], ["Be", 0.9674, 0.8847, 0.9408], ["O", 0.8862, 0.2276, 0.4464], ["Sr", 0.9868, 0.7784, 0.1569], ["Be", 0.0894, 0.6143, 0.3164], ["Be", 0.2695, 0.5513, 0.6285], ["Be", 0.1352, 0.3585, 0.6329], ["Sr", 0.8919, 0.4556, 0.4358], ["O", 0.1795, 0.0139, 0.6027], ["O", 0.3812, 0.4175, 0.1314], ["O", 0.2098, 0.4437, 0.5625], ["Sr", 0.6489, 0.8992, 0.9501], ["O", 0.5081, 0.2051, 0.7604], ["Be", 0.6257, 0.6103, 0.8204], ["O", 0.126, 0.5864, 0.8961], ["Sr", 0.8039, 0.1637, 0.0434], ["O", 0.9882, 0.3332, 0.2643], ["Be", 0.5567, 0.1288, 0.0959], ["O", 0.8627, 0.6914, 0.7218], ["O", 0.9405, 0.5567, 0.0757], ["O", 0.7533, 0.4122, 0.0223], ["O", 0.7689, 0.4949, 0.237], ["O", 0.8578, 0.3615, 0.7085], ["Sr", 0.2393, 0.9752, 0.8058], ["O", 0.6376, 0.1057, 0.1998], ["Be", 0.6251, 0.6564, 0.4017], ["O", 0.3576, 0.8399, 0.2325], ["Be", 0.241, 0.4324, 0.4238], ["O", 0.4423, 0.199, 0.1154], ["Be", 0.6371, 0.4273, 0.5084], ["Be", 0.9836, 0.0205, 0.2617], ["O", 0.5553, 0.7489, 0.3343], ["O", 0.6193, 0.9476, 0.5515], ["Be", 0.3521, 0.9651, 0.2977], ["Sr", 0.4329, 0.2378, 0.3392], ["O", 0.868, 0.9677, 0.9604], ["O", 0.8777, 0.1097, 0.2441], ["Sr", 0.871, 0.0515, 0.761]]}, "structure_after_r2scan": {"lattice_angstrom": [[11.378, -0.013, 0.266], [-0.013, 11.497, -0.09], [0.266, -0.09, 11.469]], "sites_fractional": [["O", 0.5865, 0.7961, 0.1329], ["O", 0.2529, 0.0838, 0.0127], ["O", 0.0719, 0.1169, 0.7784], ["Be", 0.3302, 0.124, 0.1155], ["O", 0.3023, 0.0827, 0.2415], ["Sr", 0.4283, 0.7378, 0.7128], ["O", 0.9583, 0.3275, 0.025], ["O", 0.1539, 0.7354, 0.3049], ["O", 0.729, 0.8873, 0.7427], ["O", 0.6723, 0.4734, 0.8092], ["Be", 0.7589, 0.4604, 0.7047], ["O", 0.3979, 0.5853, 0.5649], ["Be", 0.0259, 0.3405, 0.1355], ["Be", 0.5964, 0.0265, 0.3187], ["Be", 0.4923, 0.0856, 0.7105], ["Be", 0.9601, 0.7671, 0.7759], ["Sr", 0.6128, 0.5988, 0.0618], ["Be", 0.8885, 0.4475, 0.9998], ["Sr", 0.1281, 0.2407, 0.9253], ["Be", 0.2443, 0.7794, 0.2037], ["Be", 0.7467, 0.2273, 0.4592], ["Be", 0.0978, 0.852, 0.3801], ["Be", 0.5467, 0.2422, 0.6231], ["O", 0.4193, 0.6254, 0.1935], ["Be", 0.1403, 0.2221, 0.4425], ["Be", 0.1877, 0.4722, 0.8412], ["Be", 0.1523, 0.0051, 0.0594], ["O", 0.5547, 0.3326, 0.9599], ["Be", 0.6528, 0.4313, 0.3178], ["O", 0.725, 0.4938, 0.5845], ["Be", 0.5889, 0.208, 0.8858], ["Be", 0.4527, 0.4916, 0.478], ["O", 0.9559, 0.7442, 0.9136], ["O", 0.373, 0.4629, 0.3693], ["O", 0.5917, 0.3769, 0.1972], ["O", 0.1838, 0.6756, 0.6538], ["Be", 0.2712, 0.381, 0.0661], ["O", 0.4709, 0.0019, 0.3681], ["O", 0.7298, 0.245, 0.8402], ["Sr", 0.8161, 0.8693, 0.4742], ["O", 0.0931, 0.3937, 0.7622], ["O", 0.685, 0.1104, 0.4071], ["Be", 0.1089, 0.1282, 0.6515], ["O", 0.2183, 0.9465, 0.3801], ["O", 0.0958, 0.0144, 0.1804], ["O", 0.0995, 0.9144, 0.9699], ["O", 0.6087, 0.104, 0.9741], ["O", 0.5027, 0.962, 0.7588], ["O", 0.074, 0.8261, 0.5123], ["O", 0.2151, 0.3015, 0.3695], ["Be", 0.4934, 0.3322, 0.0902], ["Be", 0.3961, 0.5011, 0.2371], ["Be", 0.7134, 0.4094, 0.1465], ["Be", 0.1349, 0.3687, 0.2781], ["O", 0.4931, 0.118, 0.5729], ["O", 0.948, 0.0272, 0.5705], ["Be", 0.6319, 0.0846, 0.533], ["Be", 0.6816, 0.3746, 0.9092], ["Be", 0.1811, 0.8028, 0.9657], ["O", 0.2636, 0.398, 0.9333], ["Be", 0.8459, 0.641, 0.8523], ["Be", 0.7624, 0.2699, 0.7112], ["Be", 0.9458, 0.2099, 0.3195], ["O", 0.9772, 0.8994, 0.3277], ["Sr", 0.3239, 0.6063, 0.9991], ["Be", 0.6302, 0.828, 0.2555], ["O", 0.9124, 0.5171, 0.8711], ["O", 0.0665, 0.1275, 0.3759], ["O", 0.5818, 0.5205, 0.4115], ["Be", 0.6162, 0.9248, 0.6855], ["Be", 0.8883, 0.5505, 0.2033], ["O", 0.7264, 0.6855, 0.4707], ["O", 0.7071, 0.9273, 0.2954], ["O", 0.6985, 0.2065, 0.6065], ["Be", 0.2017, 0.6548, 0.793], ["Be", 0.9662, 0.1237, 0.484], ["O", 0.2574, 0.7704, 0.8563], ["Be", 0.2547, 0.9546, 0.5105], ["Be", 0.9592, 0.4232, 0.7766], ["O", 0.2871, 0.5412, 0.7646], ["O", 0.6362, 0.6791, 0.6944], ["O", 0.3678, 0.8947, 0.5491], ["O", 0.9558, 0.6141, 0.2957], ["O", 0.6998, 0.3445, 0.4102], ["O", 0.5019, 0.6184, 0.8853], ["Be", 0.0511, 0.9402, 0.5945], ["Be", 0.1004, 0.7673, 0.6235], ["O", 0.038, 0.8584, 0.7185], ["Be", 0.74, 0.7519, 0.7508], ["O", 0.1957, 0.756, 0.0858], ["O", 0.5167, 0.3643, 0.5671], ["Be", 0.0015, 0.6014, 0.9488], ["Be", 0.1753, 0.0488, 0.2903], ["O", 0.7223, 0.6891, 0.8904], ["O", 0.1612, 0.3479, 0.1381], ["Be", 0.4773, 0.9713, 0.5063], ["Be", 0.7536, 0.0629, 0.2796], ["Sr", 0.3374, 0.7169, 0.4203], ["Sr", 0.4532, 0.418, 0.7884], ["Be", 0.6983, 0.6253, 0.5838], ["O", 0.1118, 0.2389, 0.5752], ["O", 0.1453, 0.4977, 0.3383], ["Be", 0.4718, 0.751, 0.2146], ["Be", 0.9695, 0.8862, 0.941], ["O", 0.8859, 0.2232, 0.4484], ["Sr", 0.9872, 0.7766, 0.1588], ["Be", 0.0883, 0.6131, 0.315], ["Be", 0.2694, 0.554, 0.6263], ["Be", 0.1383, 0.3616, 0.6323], ["Sr", 0.8935, 0.4524, 0.4368], ["O", 0.1736, 0.0171, 0.6009], ["O", 0.3829, 0.4194, 0.1256], ["O", 0.2095, 0.4481, 0.5588], ["Sr", 0.6483, 0.8983, 0.954], ["O", 0.5111, 0.2059, 0.7658], ["Be", 0.6249, 0.61, 0.82], ["O", 0.1271, 0.5879, 0.899], ["Sr", 0.8075, 0.1636, 0.0454], ["O", 0.9894, 0.3286, 0.2664], ["Be", 0.5601, 0.1281, 0.0978], ["O", 0.8676, 0.6907, 0.7218], ["O", 0.9367, 0.5623, 0.0752], ["O", 0.7534, 0.4147, 0.0201], ["O", 0.7679, 0.4915, 0.2372], ["O", 0.8617, 0.3685, 0.7], ["Sr", 0.2377, 0.9744, 0.7982], ["O", 0.638, 0.1007, 0.2002], ["Be", 0.6218, 0.6528, 0.4005], ["O", 0.3617, 0.8398, 0.2325], ["Be", 0.2392, 0.4336, 0.4199], ["O", 0.4451, 0.1995, 0.1177], ["Be", 0.6329, 0.4231, 0.5086], ["Be", 0.9844, 0.0148, 0.2633], ["O", 0.5531, 0.7442, 0.3354], ["O", 0.6166, 0.9483, 0.5538], ["Be", 0.3538, 0.9644, 0.2984], ["Sr", 0.4341, 0.2381, 0.3393], ["O", 0.8678, 0.9681, 0.9601], ["O", 0.8814, 0.1053, 0.2453], ["Sr", 0.8674, 0.0517, 0.7654]]}, "run_times": ["r²SCAN and HSE06 on the channel's crystal in our DFT code (8 atoms): 8 s on 16 vCPUs (Intel Xeon).", "melt, quench and vibrations of the glass with PET-MAD, 6 runs (140 atoms): 1,829 to 1,855 s each on 4 vCPUs (Intel Xeon).", "r²SCAN relaxation of the glass in our DFT code, 6 runs (140 atoms): 88 to 543 s each on 16 vCPUs (AMD EPYC, Intel Xeon).", "levels of the glass in our DFT code, once with HSE06 and twice with dielectric-dependent PBE0, 6 runs (140 atoms): 239 to 446 s each on 16 vCPUs (AMD EPYC, Intel Xeon).", "melt and quench of the insulator on the channel with PET-MAD, 10 runs (310 atoms): 665 to 1,106 s each on 16 vCPUs (AMD EPYC, Intel Xeon).", "r²SCAN relaxation of the stack in our DFT code, 10 runs (406 atoms): 193 to 436 s each on 16 vCPUs (AMD EPYC, Intel Xeon)."]}